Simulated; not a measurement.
{"material": "Pm-3m TmTl(110) on P6₃/mmc Tb(10-11)", "family": "joints between two conductors", "design": {"substrate": "Tb", "film": "TmTl", "fit": 1}, "method": "One abrupt interface between two stoichiometric slabs in vacuum, at 0 K, with the film strained to the substrate. Indices are on the axes of each space group's standard setting. Each crystal was relaxed beforehand in r²SCAN+rVV10 in VASP. The learned potential PET-MAD ranked its faces and endings, and with D3 chose the arrangement, and but for magnetic metals and some other magnets set the film's thinning and inner displacements and each slab's far face, which DFT holds as they are. r²SCAN+rVV10 in our DFT code (PAW, 480 eV, dipole correction) relaxed up to 6 Å on each side of the interface, and the same atoms of each slab alone, for up to three pairs of endings. The values are those of the pair with the highest work of separation less the cost of its two cuts, which is the potential's less what the bare slabs gain in DFT.", "check_against_measurements": {"summary": "The works were compared with published values for 30 pairs. The 6 pairs of solid elements, whose values rest on estimated surface energies, were 0.27 J/m² off (root mean square), but the 24 of a metal on a carbide, nitride or boride, mostly measured as liquid drops and then raised by 28% (the median by which the solid metals' calculated surface energies exceed their liquids' measured surface tensions), were 1.3 J/m² too high on average, and their differences hardly beat predicting none (1.15 against 1.26 J/m²). The work functions of 41 faces, nearly all of elements, were 0.31 eV off, and 0.11 eV too low on average. Works between other compounds, and the distance, are unchecked. About a fifth of the library was added after this comparison: most of its magnets, ordered alloys and semimetals, every crystal of over 24 atoms, and those with Pr, Nd or a noble gas.", "properties": {"work of separation": {"bar": "missed, with an error in a change of 1.18 J/m², against a bar of 0.45 and 1.44 for predicting no change", "least_change_taken_as_resolved": "1.45 J/m²"}, "contact potential": {"bar": "missed, with an error in a change of 0.41 eV, against a bar of 0.30 and 0.82 for predicting no change", "least_change_taken_as_resolved": "0.45 eV"}}}, "known_limit": "Where our DFT code holds a lanthanide's 4f shell in the core, it uses pslibrary's PAW files with an added f projector. That projector was set by agreement with VASP, so a repeat in VASP isn't wholly independent.", "warnings": ["The 4f electrons of Tb and Tm are held in the core, as for a trivalent atom, by pslibrary's PAW files with an added f projector that was set by agreement with VASP.", "Nothing tests how far the two crystals would react in time, or whether this interface could be grown. Other faces, endings or oxygen contents can give very different values."], "substrate": {"formula": "Tb", "space_group": "P6_3/mmc", "lattice_lengths_A": [3.636, 3.636, 5.632], "face": "(10-11)", "cells_in_the_ending": 1, "outer_planes_before_relaxing": "Tb, Tb at 0.5 Å, Tb at 2.7 Å", "bare_work_function_eV": 3.23}, "film": {"formula": "TmTl", "space_group": "Pm-3m", "lattice_lengths_A": [3.707, 3.707, 3.707], "face": "(110)", "cells_in_the_ending": 1, "outer_planes_before_relaxing": "TmTl, TmTl at 2.6 Å", "on_the_relaxed_bare_face": "each element's outermost atom lies at a depth of 0.0 Å for Tl and 0.1 Å for Tm", "note": "The lattice lengths are the unstrained crystal's, and the bare levels the strained film's.", "bare_work_function_eV": 3.85}, "fit": "6 cells of TmTl(110) on 5 of Tb(10-11), with [001] along [4-51-3], in 117.3 Å² and 110 atoms; the film is strained by +0.5% and +0.1% in the plane and −0.1% along its normal", "values": {"work_of_separation_J_per_m2": 2.04, "shortest_distance_across_A": 3.0, "contact_potential_eV": 0.62}, "standard_errors": {}, "definitions": {"work_of_separation_J_per_m2": "The energy to part the interface into two relaxed slabs, with the film still strained.", "shortest_distance_across_A": "The shortest distance between an atom of the substrate and one of the film.", "contact_potential_eV": "The film's work function less the substrate's, on the bare faces that join."}, "search": ["the learned potential PET-MAD, with D3's dispersion, relaxed 32 placings, and has a work of separation of 2.13 J/m² for this one", "Tb ends, before relaxing and in one cell of its face, in Tb, Tb at 0.5 Å, Tb at 2.7 Å", "TmTl ends, before relaxing and in one cell of its face, in TmTl, TmTl at 2.6 Å", "the potential has no spin, and was given Y in place of Tb and Y in place of Tm"], "other_endings": [], "bonding": "shortest distance across 3.00 Å (Tl–Tb, the film's atom first); contacts within 1.17 times their covalent radii and 0.7 Å of both atoms' shortest: Tl–Tb 11.1 per nm² at 3.00–3.53 Å, Tm–Tb 9.4 per nm² at 3.21–3.75 Å", "structure": {"cell_A": [[-9.09, -6.453, 0.0], [9.09, -6.453, 0.0], [0.0, 0.0, 38.4]], "symbols": "Tb Tb Tb Tb Tb Tb Tb Tb Tb Tb Tb Tb Tb Tb Tb Tb Tb Tb Tb Tb Tb Tb Tb Tb Tb Tb Tb Tb Tb Tb Tb Tb Tb Tb Tb Tb Tb Tb Tb Tb Tb Tb Tb Tb Tb Tb Tb Tb Tb Tb Tm Tl Tm Tl Tm Tl Tm Tl Tm Tl Tm Tl Tm Tl Tm Tl Tm Tl Tm Tl Tm Tl Tm Tl Tm Tl Tm Tl Tm Tl Tm Tl Tm Tl Tm Tl Tm Tl Tm Tl Tm Tl Tm Tl Tm Tl Tm Tl Tm Tl Tm Tl Tm Tl Tm Tl Tm Tl Tm Tl", "substrate_atoms": 50, "positions_from_the_learned_potential_A": [[-5.45, -5.39, 6.7], [3.63, -8.36, 7.14], [-3.64, -3.88, 9.31], [5.45, -6.87, 9.79], [3.64, -8.81, 12.12], [-3.64, -5.33, 12.58], [5.47, -7.28, 14.91], [3.65, -10.25, 15.34], [-3.62, -5.65, 17.61], [5.58, -8.68, 18.14], [-1.82, -5.39, 6.7], [-1.82, -1.91, 7.14], [-0.0, -3.88, 9.31], [-0.0, -0.41, 9.79], [-1.82, -2.36, 12.12], [-0.0, -5.33, 12.58], [0.0, -0.82, 14.91], [-1.77, -3.8, 15.37], [0.05, -5.8, 17.85], [0.21, -2.31, 18.0], [1.82, -5.39, 6.7], [1.82, -1.91, 7.14], [3.64, -3.88, 9.31], [-5.46, -6.87, 9.79], [1.82, -2.36, 12.12], [3.64, -5.33, 12.58], [-5.45, -7.28, 14.95], [1.83, -3.84, 15.29], [3.54, -5.88, 17.58], [-5.4, -8.83, 18.13], [0.0, -11.84, 6.7], [-0.0, -8.36, 7.14], [1.82, -10.34, 9.31], [1.82, -6.87, 9.79], [0.0, -8.81, 12.12], [-7.27, -5.33, 12.58], [1.78, -7.29, 14.91], [-0.01, -10.28, 15.37], [-7.25, -5.84, 17.79], [1.79, -8.96, 18.0], [5.46, -5.39, 6.7], [-3.64, -8.36, 7.14], [-1.82, -10.34, 9.31], [-1.82, -6.87, 9.79], [-3.64, -8.81, 12.12], [7.27, -5.33, 12.58], [-1.81, -7.24, 14.94], [-3.65, -10.25, 15.29], [7.25, -5.68, 17.66], [-1.94, -8.65, 18.07], [1.8, -7.65, 31.59], [1.8, -4.43, 31.7], [0.28, -5.49, 28.88], [3.31, -6.56, 28.89], [1.8, -7.63, 26.21], [1.8, -4.41, 26.21], [0.38, -5.68, 23.45], [3.48, -6.67, 23.56], [2.05, -7.51, 20.92], [2.02, -4.39, 20.15], [-1.23, -3.35, 31.59], [7.86, -6.58, 31.7], [6.34, -7.64, 28.88], [0.28, -2.26, 28.89], [-1.23, -3.33, 26.21], [7.86, -6.56, 26.21], [6.51, -7.71, 23.49], [0.39, -2.51, 23.5], [-1.12, -3.74, 20.78], [8.03, -7.02, 20.39], [4.83, -5.5, 31.59], [-4.26, -8.73, 31.7], [3.31, -3.34, 28.88], [-2.75, -10.86, 28.89], [4.83, -5.48, 26.21], [-4.26, -8.71, 26.21], [3.4, -3.54, 23.3], [-2.61, -10.98, 23.44], [5.13, -5.78, 20.66], [-3.76, -9.06, 20.78], [-7.29, -7.65, 31.59], [1.8, -10.88, 31.7], [0.28, -11.94, 28.88], [-5.78, -6.56, 28.89], [-7.29, -7.63, 26.21], [1.8, -10.86, 26.21], [0.38, -12.15, 23.53], [-5.63, -6.78, 23.62], [-7.17, -7.67, 20.95], [2.32, -10.83, 20.61], [-1.23, -9.8, 31.59], [-1.23, -6.58, 31.7], [-2.75, -7.64, 28.88], [0.28, -8.71, 28.89], [-1.23, -9.79, 26.21], [-1.23, -6.56, 26.21], [-2.61, -7.77, 23.56], [0.37, -8.92, 23.47], [-0.7, -10.3, 20.75], [-1.06, -6.98, 20.66], [-4.26, -5.5, 31.59], [4.83, -8.73, 31.7], [3.31, -9.79, 28.88], [-2.75, -4.41, 28.89], [-4.26, -5.48, 26.21], [4.83, -8.71, 26.21], [3.33, -9.98, 23.61], [-2.65, -4.51, 23.55], [-4.06, -5.9, 20.97], [4.92, -9.1, 21.05]], "relaxed_positions_A": [[-5.45, -5.39, 6.7], [3.63, -8.36, 7.14], [-3.64, -3.88, 9.31], [5.45, -6.87, 9.79], [3.64, -8.81, 12.12], [-3.64, -5.33, 12.58], [5.46, -7.24, 14.87], [3.64, -10.24, 15.3], [-3.57, -5.58, 17.64], [5.58, -8.56, 18.04], [-1.82, -5.39, 6.7], [-1.82, -1.91, 7.14], [-0.0, -3.88, 9.31], [-0.0, -0.41, 9.79], [-1.82, -2.36, 12.12], [0.0, -5.33, 12.58], [-0.02, -0.74, 14.9], [-1.79, -3.77, 15.34], [0.08, -5.75, 17.8], [0.21, -2.26, 17.92], [1.82, -5.39, 6.7], [1.82, -1.91, 7.14], [3.64, -3.88, 9.31], [-5.46, -6.87, 9.79], [1.82, -2.36, 12.12], [3.64, -5.33, 12.58], [-5.45, -7.24, 14.95], [1.79, -3.79, 15.2], [3.5, -5.82, 17.54], [-5.47, -8.85, 18.1], [0.0, -11.84, 6.7], [-0.0, -8.36, 7.14], [1.82, -10.34, 9.31], [1.82, -6.87, 9.79], [0.0, -8.81, 12.12], [-7.27, -5.33, 12.58], [1.79, -7.26, 14.9], [0.0, -10.24, 15.31], [-7.23, -5.81, 17.76], [1.78, -8.93, 17.94], [5.46, -5.39, 6.7], [-3.64, -8.36, 7.14], [-1.82, -10.34, 9.31], [-1.82, -6.87, 9.79], [-3.64, -8.81, 12.12], [7.27, -5.33, 12.58], [-1.8, -7.19, 14.93], [-3.67, -10.23, 15.24], [7.26, -5.56, 17.65], [-1.97, -8.6, 17.99], [1.95, -7.87, 31.36], [1.96, -4.64, 31.46], [0.44, -5.71, 28.65], [3.47, -6.78, 28.66], [1.95, -7.85, 25.98], [1.95, -4.63, 25.98], [0.43, -5.66, 23.28], [3.5, -6.71, 23.4], [1.97, -7.5, 20.8], [1.94, -4.36, 20.18], [-1.08, -3.57, 31.36], [8.02, -6.8, 31.46], [6.5, -7.86, 28.65], [0.44, -2.48, 28.66], [-1.08, -3.55, 25.98], [8.01, -6.78, 25.98], [6.52, -7.83, 23.27], [0.43, -2.51, 23.36], [-1.24, -3.7, 20.65], [8.01, -6.95, 20.4], [4.98, -5.72, 31.36], [-4.1, -8.95, 31.46], [3.47, -3.56, 28.65], [-2.59, -11.08, 28.66], [4.98, -5.7, 25.98], [-4.11, -8.93, 25.98], [3.45, -3.57, 23.12], [-2.6, -11.09, 23.35], [5.08, -5.71, 20.54], [-3.76, -9.0, 20.71], [-7.14, -7.87, 31.36], [1.96, -11.1, 31.46], [0.44, -12.16, 28.65], [-5.62, -6.78, 28.66], [-7.14, -7.85, 25.98], [1.95, -11.08, 25.98], [0.41, -12.17, 23.34], [-5.62, -6.86, 23.48], [-7.21, -7.64, 20.79], [2.23, -10.82, 20.62], [-1.08, -10.02, 31.36], [-1.07, -6.8, 31.46], [-2.59, -7.86, 28.65], [0.44, -8.93, 28.66], [-1.08, -10.0, 25.98], [-1.08, -6.78, 25.98], [-2.52, -7.88, 23.37], [0.46, -8.91, 23.35], [-0.74, -10.24, 20.68], [-1.13, -6.91, 20.58], [-4.11, -5.72, 31.36], [4.99, -8.95, 31.46], [3.47, -10.01, 28.65], [-2.59, -4.63, 28.66], [-4.11, -5.7, 25.98], [4.98, -8.93, 25.98], [3.41, -10.03, 23.46], [-2.58, -4.6, 23.43], [-4.12, -5.84, 20.93], [4.79, -9.06, 20.89]], "largest_force_eV_per_A": 0.038}, "run_times": ["structure search with the learned potential PET-MAD and D3 (110 atoms): 89 s on 16 vCPUs (Intel Xeon).", "r²SCAN+rVV10 relaxation of a slab in our DFT code, 3 runs (50 to 110 atoms): 53 to 724 s each on 16 vCPUs (AMD EPYC).", "r²SCAN+rVV10 single point of a slab in our DFT code, 3 runs (50 to 110 atoms): 75 to 598 s each on 16 vCPUs (AMD EPYC, Intel Xeon)."]}